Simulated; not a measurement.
{"material": "Cu₂As on Ga₂AsP(001)", "family": "metallic compounds on III–V and II–VI semiconductors", "design": {"semiconductor": "Ga2AsP", "face": "(001)", "contact": "Cu2As"}, "name": "Cu₂As on Ga₂AsP(001)", "semiconductor": "Ga2AsP", "semiconductor_face": "(001)", "contact": "Cu2As", "contact_structure": "relaxed from COD 1527863", "contact_space_group": "P4/nmm", "spin": "none, so any magnetic order is left out", "terminating_element": null, "segregated_element": null, "method": "Periodic cells of alternating semiconductor and contact, each with two interfaces and its own orientation of the contact, which takes the strain. The learned potential PET-MAD chose each cell's endings and arrangement. Our DFT code then relaxed all but the semiconductor's middle in r²SCAN (PAW, 480 eV). A barrier joins r²SCAN's Fermi level to the bulk's HSE06 band edges through the electrostatic potential in that middle, with spin–orbit coupling in the valence edge. It and the interface energy are means of the cell's two interfaces. The interface energy is against the bulk semiconductor and the strained contact, whose strain energy is the learned potential's, at the chemical potentials given, which are in the middle of any range that is left free, and against the pure element for any added atoms. That with no reservoir has each cell at the potentials that favour it least, of those that the two crystals allow with the difference between the two mixed elements held as given. A relaxation has settled once its forces are under 0.12 eV/Å and the next step promises under 0.03 eV, or once they are under 0.35 eV/Å and two steps have gained under 0.03 eV.", "check_against_measurements": {"summary": "This method failed its comparison with measurements on such contacts. Against 47 published barriers of cleanly laid contacts on III–V crystals, nearly all pure metals and two on an antimony-covered face, it was 0.30 eV off (root mean square), and 0.19 eV too low on average. The difference between two contacts on one crystal was 0.22 eV off, which is worse than the 0.17 eV of predicting none, though the difference between two semiconductors under one metal did beat that. These compounds, the ordered alloys and interface energies are unchecked. So these values are this method's, and aren't known to be a real contact's.", "properties": {}}, "notes": ["arsenic's chemical potential is against its layers as r²SCAN relaxed them, which lie much further apart than in grey arsenic", "every interface is clean and at 0 K; the search lets the outer 3 to 4 Å of each crystal mix, which for a reactive metal can take up most or all of the contact, as that may be only 11 Å thick", "the search is short and can miss the lowest arrangement, and the barriers have no image lowering or band bending", "the k-mesh is shifted to leave out the zone's centre, so states at a band's very edge aren't sampled; a negative barrier means that the Fermi level lies in the band, and its size is rough", "VASP supplied the band edges' small steps from the k-mesh to the true extrema, and the spin–orbit shift", "the two mixed elements' chemical potentials differ as the energies of formation of GaAs and GaP do, or as nearly as the contact allows", "Ga₂AsP is an ordered crystal, which stands for the alloy with equal parts"], "caution": "Some of these results are doubtful; see the notes after them.", "electron_barrier_eV": 1.25, "hole_barrier_eV": 0.56, "hse06_band_gap_eV": 1.81, "interface_energy_J_per_m2": 0.45, "interface_energy_with_no_reservoir_J_per_m2": 0.45, "values_are": "means over the cells", "cells_without_a_result": 0, "barrier_standard_error_eV": 0.07, "barrier_standard_error_is": "from the 0.14 eV by which such a contact's cells usually scatter", "chemical_potentials_against_the_elements_eV": {"Ga": -0.9, "As": 0.01, "P": -0.13, "Cu": 0.01}, "cells": [{"contact_face": "(110)", "contact_strains_percent": [4.0, -5.3], "area_angstrom2": 61.8, "formula": "As40Cu39Ga40P20", "electron_barrier_eV": 1.22, "hole_barrier_eV": 0.59, "interface_energy_J_per_m2": 0.26, "rough_electron_barriers_at_the_semiconductors_upper_and_lower_faces_from_the_field_in_its_middle_eV": [1.15, 1.28], "k_mesh": [4, 4, 1], "largest_force_eV_per_angstrom": 0.061, "relaxation_settled": true, "thickest_mixed_layer_angstrom": 0.0, "contact_atoms": 59, "contact_atoms_over_3.6_angstrom_from_the_semiconductors": 44, "structure_from_the_learned_potential": {"lattice_angstrom": [[7.861, 0.0, 0.0], [0.0, 7.861, 0.0], [1.93, 1.949, 41.666]], "species": ["Cu", "Cu", "Cu", "Cu", "As", "As", "As", "As", "Cu", "Cu", "Cu", "Cu", "Cu", "Cu", "Cu", "Cu", "Cu", "P", "P", "P", "P", "Ga", "Ga", "Ga", "Ga", "As", "As", "As", "As", "Ga", "Ga", "Ga", "Ga", "P", "P", "P", "P", "Ga", "Ga", "Ga", "Ga", "As", "As", "As", "As", "Ga", "Ga", "Ga", "Ga", "P", "P", "P", "P", "Ga", "Ga", "Ga", "Ga", "As", "As", "As", "As", "Ga", "Ga", "Ga", "Ga", "P", "P", "P", "P", "Ga", "Ga", "Ga", "Ga", "As", "As", "As", "As", "Ga", "Ga", "Ga", "Ga", "P", "P", "P", "P", "Ga", "Ga", "Ga", "Ga", "As", "As", "As", "As", "Ga", "Ga", "Ga", "Ga", "As", "As", "As", "As", "Cu", "Cu", "Cu", "Cu", "Cu", "Cu", "As", "As", "As", "As", "Cu", "Cu", "Cu", "Cu", "Cu", "Cu", "Cu", "Cu", "As", "As", "As", "As", "Cu", "Cu", "Cu", "Cu", "Cu", "Cu", "Cu", "Cu", "As", "As", "As", "As", "Cu", "Cu", "Cu", "Cu"], "cartesian_positions_angstrom": [[1.986, 1.918, -16.612], [4.023, -0.012, -16.618], [5.922, 5.905, -16.64], [-0.054, 3.977, -16.496], [0.129, 6.162, -15.324], [3.834, 5.753, -15.371], [7.829, 1.833, -15.287], [4.035, 2.038, -15.32], [5.502, 3.923, -15.084], [2.344, 3.905, -15.059], [6.268, 0.037, -15.031], [3.804, 7.806, -14.031], [7.815, 4.019, -13.994], [1.946, 1.87, -13.782], [5.881, 5.903, -13.708], [1.924, 5.927, -13.684], [5.913, 1.987, -13.581], [1.962, 3.878, -12.602], [5.874, 7.844, -12.537], [5.888, 3.975, -12.523], [1.967, 0.003, -12.537], [3.899, 3.942, -11.202], [7.855, 7.843, -11.202], [0.015, 3.917, -11.172], [3.9, 0.006, -11.152], [3.931, 1.983, -9.738], [-0.0, 1.944, -9.744], [0.011, 5.888, -9.741], [3.923, 5.89, -9.734], [1.966, 1.967, -8.308], [5.9, 5.886, -8.313], [5.898, 1.969, -8.306], [1.966, 5.896, -8.297], [5.894, -0.006, -6.961], [5.898, 3.93, -6.952], [1.966, 7.864, -6.953], [1.962, 3.929, -6.951], [0.0, 0.0, -5.61], [7.861, 3.931, -5.61], [3.93, 7.862, -5.61], [3.93, 3.931, -5.61], [0.0, 1.965, -4.171], [0.0, 5.896, -4.171], [3.93, 1.965, -4.171], [3.93, 5.896, -4.171], [5.896, 1.965, -2.731], [5.896, 5.896, -2.731], [1.965, 1.965, -2.731], [1.965, 5.896, -2.731], [5.896, 0.0, -1.39], [5.896, 3.931, -1.39], [1.965, 7.862, -1.39], [1.965, 3.931, -1.39], [0.0, 0.0, -0.048], [7.861, 3.931, -0.048], [3.93, 7.862, -0.048], [3.93, 3.931, -0.048], [0.0, 1.965, 1.39], [0.0, 5.896, 1.39], [3.93, 1.965, 1.39], [3.93, 5.896, 1.39], [5.896, 1.965, 2.83], [5.896, 5.896, 2.83], [1.965, 1.965, 2.83], [1.965, 5.896, 2.83], [5.896, 0.0, 4.172], [5.896, 3.931, 4.172], [1.965, 7.862, 4.172], [1.965, 3.931, 4.172], [0.0, 0.0, 5.513], [7.861, 3.931, 5.513], [3.93, 7.862, 5.513], [3.93, 3.931, 5.513], [0.001, 1.965, 6.948], [-0.001, 5.896, 6.947], [3.927, 1.965, 6.947], [3.93, 5.896, 6.945], [5.894, 1.966, 8.385], [1.966, 5.897, 8.382], [1.964, 1.966, 8.389], [5.894, 5.897, 8.386], [5.895, 3.93, 9.729], [5.898, 7.863, 9.729], [1.961, 7.858, 9.729], [1.964, 3.935, 9.73], [3.929, 0.001, 11.073], [-0.001, 3.936, 11.076], [-0.0, 7.86, 11.084], [3.93, 3.934, 11.081], [3.924, 5.902, 12.518], [7.859, 1.97, 12.514], [3.93, 1.962, 12.514], [-0.002, 5.892, 12.525], [1.963, 1.966, 13.948], [5.888, 5.897, 13.958], [1.964, 5.896, 13.963], [5.896, 1.966, 13.95], [1.943, 0.011, 15.435], [5.872, 3.929, 15.43], [1.992, 3.919, 15.437], [5.921, 7.863, 15.43], [7.854, 3.911, 16.726], [3.931, 7.869, 16.725], [-0.003, 7.87, 16.806], [3.938, 3.912, 16.814], [1.969, 5.888, 17.072], [5.879, 1.966, 17.112], [7.718, 5.822, 18.371], [3.779, 1.885, 18.42], [0.128, 2.033, 18.407], [4.077, 5.956, 18.37], [5.882, 7.51, 18.233], [1.948, 3.571, 18.233], [1.973, 0.34, 18.234], [5.912, 4.265, 18.264], [5.874, 1.954, 19.689], [1.966, 5.885, 19.625], [3.915, 3.935, 19.77], [7.862, 7.843, 19.767], [2.123, 0.09, 21.063], [6.001, 4.07, 21.1], [1.816, 3.829, 21.085], [5.777, 7.723, 21.097], [0.142, 2.185, 20.981], [4.042, 6.147, 20.972], [3.77, 1.767, 21.063], [7.747, 5.637, 20.977], [3.897, 3.981, 22.401], [7.897, 7.83, 22.378], [1.966, 5.899, 22.416], [5.913, 1.967, 22.368], [0.154, 2.074, 23.644], [4.003, 6.028, 23.792], [7.729, 5.746, 23.695], [3.832, 1.85, 23.674], [6.08, 4.077, 23.769], [2.209, 0.161, 23.834], [1.734, 3.802, 23.848], [5.664, 7.698, 23.726]]}, "structure_relaxed_in_r2scan": {"lattice_angstrom": [[7.861, 0.0, 0.0], [0.0, 7.861, 0.0], [1.915, 1.933, 41.664]], "species": ["Cu", "Cu", "Cu", "Cu", "As", "As", "As", "As", "Cu", "Cu", "Cu", "Cu", "Cu", "Cu", "Cu", "Cu", "Cu", "P", "P", "P", "P", "Ga", "Ga", "Ga", "Ga", "As", "As", "As", "As", "Ga", "Ga", "Ga", "Ga", "P", "P", "P", "P", "Ga", "Ga", "Ga", "Ga", "As", "As", "As", "As", "Ga", "Ga", "Ga", "Ga", "P", "P", "P", "P", "Ga", "Ga", "Ga", "Ga", "As", "As", "As", "As", "Ga", "Ga", "Ga", "Ga", "P", "P", "P", "P", "Ga", "Ga", "Ga", "Ga", "As", "As", "As", "As", "Ga", "Ga", "Ga", "Ga", "P", "P", "P", "P", "Ga", "Ga", "Ga", "Ga", "As", "As", "As", "As", "Ga", "Ga", "Ga", "Ga", "As", "As", "As", "As", "Cu", "Cu", "Cu", "Cu", "Cu", "Cu", "As", "As", "As", "As", "Cu", "Cu", "Cu", "Cu", "Cu", "Cu", "Cu", "Cu", "As", "As", "As", "As", "Cu", "Cu", "Cu", "Cu", "Cu", "Cu", "Cu", "Cu", "As", "As", "As", "As", "Cu", "Cu", "Cu", "Cu"], "cartesian_positions_angstrom": [[2.003, 1.873, -16.583], [4.028, -0.006, -16.634], [5.924, 5.883, -16.602], [-0.1, 3.995, -16.528], [0.165, 6.172, -15.348], [3.8, 5.778, -15.391], [7.832, 1.835, -15.321], [4.049, 2.03, -15.308], [5.406, 3.962, -14.981], [2.363, 3.896, -15.056], [6.302, 0.026, -15.0], [3.81, 7.805, -14.024], [7.806, 4.017, -14.016], [1.942, 1.866, -13.789], [5.919, 5.914, -13.672], [1.925, 5.913, -13.678], [5.961, 2.003, -13.593], [1.96, 3.873, -12.617], [5.867, 7.868, -12.547], [5.885, 3.974, -12.518], [1.965, -0.006, -12.552], [3.895, 3.94, -11.215], [7.861, 7.848, -11.221], [0.021, 3.92, -11.184], [3.889, 0.009, -11.16], [3.928, 1.986, -9.744], [-0.0, 1.946, -9.756], [0.008, 5.894, -9.754], [3.925, 5.89, -9.745], [1.962, 1.965, -8.306], [5.898, 5.887, -8.314], [5.897, 1.967, -8.308], [1.965, 5.898, -8.3], [5.895, -0.004, -6.963], [5.898, 3.929, -6.956], [1.965, 7.863, -6.955], [1.963, 3.931, -6.956], [0.0, 0.0, -5.61], [7.861, 3.931, -5.61], [3.93, 7.862, -5.61], [3.93, 3.931, -5.61], [0.0, 1.965, -4.171], [0.0, 5.896, -4.171], [3.93, 1.965, -4.171], [3.93, 5.896, -4.171], [5.896, 1.965, -2.731], [5.896, 5.896, -2.731], [1.965, 1.965, -2.731], [1.965, 5.896, -2.731], [5.896, 0.0, -1.39], [5.896, 3.931, -1.39], [1.965, 7.862, -1.39], [1.965, 3.931, -1.39], [0.0, 0.0, -0.048], [7.861, 3.931, -0.048], [3.93, 7.862, -0.048], [3.93, 3.931, -0.048], [0.0, 1.965, 1.39], [0.0, 5.896, 1.39], [3.93, 1.965, 1.39], [3.93, 5.896, 1.39], [5.896, 1.965, 2.83], [5.896, 5.896, 2.83], [1.965, 1.965, 2.83], [1.965, 5.896, 2.83], [5.896, 0.0, 4.172], [5.896, 3.931, 4.172], [1.965, 7.862, 4.172], [1.965, 3.931, 4.172], [0.0, 0.0, 5.513], [7.861, 3.931, 5.513], [3.93, 7.862, 5.513], [3.93, 3.931, 5.513], [-0.001, 1.966, 6.956], [-0.001, 5.896, 6.955], [3.93, 1.965, 6.956], [3.93, 5.896, 6.954], [5.894, 1.965, 8.397], [1.964, 5.895, 8.394], [1.964, 1.964, 8.397], [5.894, 5.895, 8.396], [5.893, 3.93, 9.745], [5.896, 7.86, 9.744], [1.962, 7.858, 9.743], [1.964, 3.932, 9.743], [3.928, -0.003, 11.086], [-0.001, 3.932, 11.088], [-0.001, 7.857, 11.093], [3.927, 3.932, 11.091], [3.928, 5.898, 12.54], [7.861, 1.966, 12.532], [3.924, 1.962, 12.532], [-0.004, 5.892, 12.543], [1.961, 1.964, 13.98], [5.891, 5.892, 13.99], [1.963, 5.894, 13.986], [5.893, 1.964, 13.97], [1.938, 0.006, 15.45], [5.878, 3.922, 15.439], [1.989, 3.92, 15.45], [5.914, 7.865, 15.439], [7.85, 3.915, 16.72], [3.935, 7.87, 16.713], [-0.016, 7.868, 16.79], [3.948, 3.919, 16.789], [1.952, 5.89, 17.096], [5.888, 1.958, 17.132], [7.74, 5.802, 18.4], [3.806, 1.868, 18.428], [0.116, 2.048, 18.414], [4.042, 5.974, 18.371], [5.899, 7.444, 18.184], [1.975, 3.498, 18.122], [1.953, 0.409, 18.138], [5.89, 4.323, 18.21], [5.886, 1.961, 19.72], [1.963, 5.884, 19.679], [3.894, 3.94, 19.744], [7.878, 7.846, 19.751], [2.125, 0.109, 21.126], [5.99, 4.089, 21.106], [1.829, 3.814, 21.144], [5.783, 7.719, 21.12], [0.167, 2.177, 20.966], [4.064, 6.143, 20.942], [3.763, 1.781, 21.023], [7.739, 5.647, 20.988], [3.908, 3.992, 22.412], [7.892, 7.852, 22.389], [1.99, 5.905, 22.428], [5.927, 1.977, 22.363], [0.154, 2.072, 23.681], [4.012, 5.999, 23.853], [7.698, 5.753, 23.644], [3.833, 1.837, 23.646], [6.065, 4.086, 23.787], [2.192, 0.176, 23.825], [1.733, 3.798, 23.824], [5.664, 7.68, 23.715]]}}, {"contact_face": "(001)", "contact_strains_percent": [4.0, 4.0], "area_angstrom2": 61.8, "formula": "As40Cu34Ga38P16", "electron_barrier_eV": 1.43, "hole_barrier_eV": 0.38, "interface_energy_J_per_m2": 0.33, "rough_electron_barriers_at_the_semiconductors_upper_and_lower_faces_from_the_field_in_its_middle_eV": [1.32, 1.54], "k_mesh": [4, 4, 1], "largest_force_eV_per_angstrom": 0.093, "relaxation_settled": true, "thickest_mixed_layer_angstrom": 0.0, "contact_atoms": 54, "contact_atoms_over_3.6_angstrom_from_the_semiconductors": 42, "structure_from_the_learned_potential": {"lattice_angstrom": [[7.861, 0.0, 0.0], [0.0, 7.861, 0.0], [-3.933, -3.907, 39.343]], "species": ["As", "As", "As", "As", "Cu", "Cu", "Cu", "Cu", "Cu", "Cu", "Cu", "Cu", "As", "As", "As", "As", "Cu", "Cu", "Ga", "Ga", "As", "As", "As", "As", "Ga", "Ga", "Ga", "Ga", "P", "P", "P", "P", "Ga", "Ga", "Ga", "Ga", "As", "As", "As", "As", "Ga", "Ga", "Ga", "Ga", "P", "P", "P", "P", "Ga", "Ga", "Ga", "Ga", "As", "As", "As", "As", "Ga", "Ga", "Ga", "Ga", "P", "P", "P", "P", "Ga", "Ga", "Ga", "Ga", "As", "As", "As", "As", "Ga", "Ga", "Ga", "Ga", "P", "P", "P", "P", "Ga", "Ga", "Ga", "Ga", "As", "As", "As", "As", "Ga", "Ga", "Ga", "Ga", "As", "As", "As", "As", "Cu", "Cu", "Cu", "Cu", "Cu", "Cu", "Cu", "Cu", "As", "As", "As", "As", "Cu", "Cu", "Cu", "Cu", "Cu", "Cu", "Cu", "Cu", "As", "As", "As", "As", "Cu", "Cu", "Cu", "Cu", "Cu", "Cu", "Cu", "Cu"], "cartesian_positions_angstrom": [[7.861, 5.658, -15.517], [3.929, 6.163, -15.55], [3.936, 2.152, -15.525], [0.005, 1.814, -15.502], [7.862, 7.668, -14.051], [3.932, 4.158, -14.085], [1.968, 5.881, -13.969], [5.891, 5.883, -13.97], [1.972, 1.948, -13.912], [5.898, 1.95, -13.911], [0.003, 3.735, -13.866], [3.931, 0.232, -13.894], [1.928, 7.825, -12.514], [5.843, 3.946, -12.518], [5.936, 7.826, -12.515], [2.023, 3.942, -12.517], [7.862, 3.959, -11.233], [3.931, 7.828, -11.222], [3.932, 3.895, -10.891], [0.001, 0.03, -10.902], [0.002, 5.788, -9.758], [3.933, 5.998, -9.752], [0.002, 2.121, -9.753], [3.933, 1.804, -9.744], [1.965, 1.964, -8.304], [1.966, 5.895, -8.307], [5.899, 5.895, -8.306], [5.9, 1.964, -8.303], [5.899, -0.004, -6.948], [5.893, 3.93, -6.948], [1.961, 7.858, -6.948], [1.968, 3.931, -6.949], [0.0, 0.0, -5.61], [7.861, 3.931, -5.61], [3.93, 7.862, -5.61], [3.93, 3.931, -5.61], [0.0, 1.965, -4.171], [0.0, 5.896, -4.171], [3.93, 1.965, -4.171], [3.93, 5.896, -4.171], [5.896, 1.965, -2.731], [5.896, 5.896, -2.731], [1.965, 1.965, -2.731], [1.965, 5.896, -2.731], [5.896, 0.0, -1.39], [5.896, 3.931, -1.39], [1.965, 7.862, -1.39], [1.965, 3.931, -1.39], [0.0, 0.0, -0.048], [7.861, 3.931, -0.048], [3.93, 7.862, -0.048], [3.93, 3.931, -0.048], [0.0, 1.965, 1.39], [0.0, 5.896, 1.39], [3.93, 1.965, 1.39], [3.93, 5.896, 1.39], [5.896, 1.965, 2.83], [5.896, 5.896, 2.83], [1.965, 1.965, 2.83], [1.965, 5.896, 2.83], [5.896, 0.0, 4.172], [5.896, 3.931, 4.172], [1.965, 7.862, 4.172], [1.965, 3.931, 4.172], [0.0, 0.0, 5.513], [7.861, 3.931, 5.513], [3.93, 7.862, 5.513], [3.93, 3.931, 5.513], [-0.0, 1.964, 6.949], [-0.0, 5.894, 6.949], [3.929, 1.964, 6.948], [3.929, 5.895, 6.947], [1.965, 1.964, 8.394], [5.894, 5.895, 8.392], [1.965, 5.895, 8.393], [5.894, 1.964, 8.393], [5.894, 7.86, 9.734], [5.894, 3.929, 9.734], [1.964, 3.929, 9.736], [1.964, 7.859, 9.735], [-0.001, 0.004, 11.089], [3.93, 0.002, 11.092], [-0.001, 3.935, 11.089], [3.93, 3.933, 11.092], [3.928, 5.896, 12.531], [3.928, 1.964, 12.53], [-0.002, 5.898, 12.525], [-0.002, 1.968, 12.525], [5.896, 5.877, 13.975], [5.896, 1.945, 13.974], [1.96, 1.945, 13.974], [1.96, 5.878, 13.975], [5.901, 3.918, 15.423], [5.906, 7.85, 15.425], [1.955, 3.919, 15.424], [1.955, 7.85, 15.425], [7.86, 7.748, 16.689], [3.928, 3.862, 16.655], [-0.004, 3.81, 16.683], [3.93, 7.796, 16.652], [1.967, 4.356, 17.998], [5.886, 4.359, 18.002], [1.974, 0.425, 18.005], [5.885, 0.427, 18.006], [3.924, 5.929, 18.223], [-0.006, 5.872, 18.243], [7.861, 1.947, 18.252], [3.93, 1.992, 18.225], [7.853, -0.091, 19.806], [7.86, 3.85, 19.825], [3.921, 0.013, 19.824], [3.924, 3.946, 19.798], [5.872, 6.06, 19.841], [5.88, 2.131, 19.839], [1.973, 6.05, 19.838], [1.982, 2.122, 19.844], [5.884, 0.117, 21.384], [5.876, 4.047, 21.384], [1.962, 0.103, 21.385], [1.975, 4.036, 21.386], [7.859, 5.75, 21.45], [7.862, 1.794, 21.445], [3.921, 5.871, 21.459], [3.938, 1.979, 21.458], [5.81, -0.072, 23.769], [5.957, 3.955, 23.773], [2.057, -0.07, 23.77], [1.904, 3.958, 23.774]]}, "structure_relaxed_in_r2scan": {"lattice_angstrom": [[7.861, 0.0, 0.0], [0.0, 7.861, 0.0], [-3.933, -3.92, 39.315]], "species": ["As", "As", "As", "As", "Cu", "Cu", "Cu", "Cu", "Cu", "Cu", "Cu", "Cu", "As", "As", "As", "As", "Cu", "Cu", "Ga", "Ga", "As", "As", "As", "As", "Ga", "Ga", "Ga", "Ga", "P", "P", "P", "P", "Ga", "Ga", "Ga", "Ga", "As", "As", "As", "As", "Ga", "Ga", "Ga", "Ga", "P", "P", "P", "P", "Ga", "Ga", "Ga", "Ga", "As", "As", "As", "As", "Ga", "Ga", "Ga", "Ga", "P", "P", "P", "P", "Ga", "Ga", "Ga", "Ga", "As", "As", "As", "As", "Ga", "Ga", "Ga", "Ga", "P", "P", "P", "P", "Ga", "Ga", "Ga", "Ga", "As", "As", "As", "As", "Ga", "Ga", "Ga", "Ga", "As", "As", "As", "As", "Cu", "Cu", "Cu", "Cu", "Cu", "Cu", "Cu", "Cu", "As", "As", "As", "As", "Cu", "Cu", "Cu", "Cu", "Cu", "Cu", "Cu", "Cu", "As", "As", "As", "As", "Cu", "Cu", "Cu", "Cu", "Cu", "Cu", "Cu", "Cu"], "cartesian_positions_angstrom": [[7.86, 5.739, -15.514], [3.93, 6.116, -15.536], [3.933, 2.143, -15.518], [0.003, 1.846, -15.492], [7.861, 7.703, -13.997], [3.932, 4.145, -14.04], [1.96, 5.872, -13.933], [5.899, 5.874, -13.934], [1.96, 1.948, -13.887], [5.905, 1.948, -13.886], [0.003, 3.765, -13.87], [3.931, 0.241, -13.898], [1.947, 7.822, -12.501], [5.861, 3.941, -12.5], [5.915, 7.824, -12.5], [2.003, 3.94, -12.499], [7.862, 3.956, -11.214], [3.931, 7.828, -11.209], [3.932, 3.89, -10.904], [0.001, 0.031, -10.921], [0.001, 5.794, -9.773], [3.932, 5.99, -9.767], [0.001, 2.112, -9.762], [3.932, 1.807, -9.754], [1.964, 1.962, -8.311], [1.963, 5.894, -8.316], [5.899, 5.894, -8.316], [5.899, 1.962, -8.311], [5.9, -0.003, -6.956], [5.893, 3.93, -6.958], [1.962, 7.859, -6.957], [1.969, 3.93, -6.958], [0.0, 0.0, -5.61], [7.861, 3.931, -5.61], [3.93, 7.862, -5.61], [3.93, 3.931, -5.61], [0.0, 1.965, -4.171], [0.0, 5.896, -4.171], [3.93, 1.965, -4.171], [3.93, 5.896, -4.171], [5.896, 1.965, -2.731], [5.896, 5.896, -2.731], [1.965, 1.965, -2.731], [1.965, 5.896, -2.731], [5.896, 0.0, -1.39], [5.896, 3.931, -1.39], [1.965, 7.862, -1.39], [1.965, 3.931, -1.39], [0.0, 0.0, -0.048], [7.861, 3.931, -0.048], [3.93, 7.862, -0.048], [3.93, 3.931, -0.048], [0.0, 1.965, 1.39], [0.0, 5.896, 1.39], [3.93, 1.965, 1.39], [3.93, 5.896, 1.39], [5.896, 1.965, 2.83], [5.896, 5.896, 2.83], [1.965, 1.965, 2.83], [1.965, 5.896, 2.83], [5.896, 0.0, 4.172], [5.896, 3.931, 4.172], [1.965, 7.862, 4.172], [1.965, 3.931, 4.172], [0.0, 0.0, 5.513], [7.861, 3.931, 5.513], [3.93, 7.862, 5.513], [3.93, 3.931, 5.513], [-0.001, 1.965, 6.961], [-0.001, 5.896, 6.961], [3.929, 1.965, 6.96], [3.929, 5.896, 6.96], [1.965, 1.964, 8.404], [5.894, 5.895, 8.403], [1.965, 5.895, 8.404], [5.894, 1.964, 8.404], [5.892, 7.86, 9.756], [5.892, 3.929, 9.756], [1.964, 3.929, 9.757], [1.964, 7.86, 9.756], [-0.002, -0.001, 11.102], [3.929, -0.004, 11.108], [-0.002, 3.929, 11.103], [3.929, 3.927, 11.108], [3.928, 5.892, 12.56], [3.928, 1.962, 12.56], [-0.002, 5.896, 12.552], [-0.002, 1.964, 12.553], [5.897, 5.875, 14.011], [5.896, 1.945, 14.012], [1.96, 1.945, 14.013], [1.959, 5.876, 14.012], [5.905, 3.916, 15.433], [5.905, 7.846, 15.433], [1.95, 3.916, 15.433], [1.951, 7.846, 15.434], [7.858, 7.724, 16.673], [3.928, 3.849, 16.629], [-0.003, 3.794, 16.677], [3.928, 7.776, 16.635], [1.972, 4.387, 17.961], [5.883, 4.386, 17.965], [1.974, 0.456, 17.958], [5.882, 0.459, 17.959], [3.927, 5.902, 18.189], [-0.004, 5.86, 18.218], [7.859, 1.915, 18.218], [3.928, 1.993, 18.187], [7.856, -0.081, 19.792], [7.861, 3.844, 19.755], [3.924, 0.015, 19.738], [3.926, 3.955, 19.806], [5.876, 6.068, 19.833], [5.874, 2.146, 19.823], [1.974, 6.061, 19.832], [1.983, 2.138, 19.825], [5.874, 0.127, 21.396], [5.891, 4.052, 21.4], [1.978, 0.118, 21.397], [1.962, 4.044, 21.401], [7.857, 5.707, 21.412], [7.858, 1.848, 21.408], [3.923, 5.979, 21.434], [3.929, 1.925, 21.413], [5.801, -0.082, 23.782], [5.954, 3.914, 23.792], [2.061, -0.082, 23.784], [1.903, 3.919, 23.792]]}}, {"contact_face": "(100)", "contact_strains_percent": [4.0, 0.4], "area_angstrom2": 92.7, "formula": "As58Cu54Ga54P30", "electron_barrier_eV": 1.23, "hole_barrier_eV": 0.58, "interface_energy_J_per_m2": 0.6, "k_mesh": [4, 2, 1], "largest_force_eV_per_angstrom": 0.059, "relaxation_settled": true, "thickest_mixed_layer_angstrom": 0.0, "contact_atoms": 82, "contact_atoms_over_3.6_angstrom_from_the_semiconductors": 60, "structure_from_the_learned_potential": {"lattice_angstrom": [[7.861, 0.0, 0.0], [0.0, 11.792, 0.0], [0.154, -0.995, 39.953]], "species": ["Cu", "Cu", "As", "Cu", "Cu", "Cu", "Cu", "As", "As", "Cu", "As", "Cu", "Cu", "Cu", "Cu", "Cu", "As", "As", "Cu", "Cu", "As", "As", "P", "P", "P", "P", "P", "P", "Ga", "Ga", "Ga", "Ga", "Ga", "Ga", "As", "As", "As", "As", "As", "As", "Ga", "Ga", "Ga", "Ga", "Ga", "Ga", "P", "P", "P", "P", "P", "P", "Ga", "Ga", "Ga", "Ga", "Ga", "Ga", "As", "As", "As", "As", "As", "As", "Ga", "Ga", "Ga", "Ga", "Ga", "Ga", "P", "P", "P", "P", "P", "P", "Ga", "Ga", "Ga", "Ga", "Ga", "Ga", "As", "As", "As", "As", "As", "As", "Ga", "Ga", "Ga", "Ga", "Ga", "Ga", "P", "P", "P", "P", "P", "P", "Ga", "Ga", "Ga", "Ga", "Ga", "Ga", "As", "As", "As", "As", "As", "As", "Ga", "Ga", "Ga", "Ga", "Ga", "Ga", "P", "P", "P", "P", "P", "P", "Ga", "Ga", "Ga", "Ga", "Ga", "Ga", "As", "As", "As", "As", "As", "As", "Cu", "Cu", "Cu", "As", "Cu", "Cu", "As", "Cu", "Cu", "As", "Cu", "As", "Cu", "As", "Cu", "Cu", "Cu", "As", "As", "As", "Cu", "Cu", "Cu", "Cu", "As", "As", "As", "As", "Cu", "Cu", "Cu", "Cu", "Cu", "Cu", "Cu", "Cu", "As", "As", "As", "As", "Cu", "Cu", "Cu", "Cu", "Cu", "Cu", "Cu", "Cu", "As", "As", "As", "As", "Cu", "Cu", "Cu", "Cu", "Cu", "Cu", "Cu", "Cu"], "cartesian_positions_angstrom": [[7.86, 3.041, -16.654], [4.036, 9.249, -17.208], [0.002, 11.166, -16.299], [1.918, 1.112, -16.278], [5.934, 1.082, -16.288], [6.337, 7.05, -16.068], [1.505, 7.013, -16.033], [3.919, 4.89, -15.746], [3.946, 11.336, -15.938], [0.007, 8.967, -15.324], [-0.03, 5.18, -15.573], [3.938, 2.281, -15.253], [-0.003, 1.292, -14.725], [3.931, 7.262, -15.258], [6.077, 10.947, -14.568], [1.825, 10.939, -14.585], [2.17, 8.608, -14.352], [5.689, 8.627, -14.37], [5.709, 5.709, -14.002], [2.162, 5.71, -13.986], [2.026, 2.095, -13.795], [5.842, 2.103, -13.787], [5.886, 0.122, -12.557], [1.982, 0.114, -12.565], [5.894, 4.045, -12.521], [1.97, 4.037, -12.523], [1.967, 7.436, -12.424], [5.88, 7.44, -12.443], [0.004, 0.1, -11.225], [3.932, 3.928, -11.167], [3.928, 7.768, -11.142], [-0.012, 7.828, -11.188], [3.93, 0.019, -11.21], [0.002, 3.976, -11.182], [-0.002, 9.86, -9.828], [3.93, 9.81, -9.802], [3.932, 1.957, -9.734], [3.93, 5.851, -9.666], [-0.001, 5.901, -9.69], [0.003, 2.009, -9.73], [5.9, 9.83, -8.35], [1.959, 9.83, -8.353], [1.968, 1.967, -8.303], [5.896, 1.966, -8.304], [1.96, 5.886, -8.264], [5.9, 5.884, -8.263], [5.898, -0.009, -6.968], [5.897, 3.917, -6.936], [5.898, 7.875, -6.962], [1.963, 11.782, -6.968], [1.963, 3.919, -6.936], [1.963, 7.878, -6.962], [0.0, 0.0, -5.61], [0.0, 3.931, -5.61], [0.0, 7.862, -5.61], [3.93, 11.792, -5.61], [3.93, 3.931, -5.61], [3.93, 7.862, -5.61], [0.0, 1.965, -4.171], [0.0, 5.896, -4.171], [0.0, 9.827, -4.171], [3.93, 1.965, -4.171], [3.93, 5.896, -4.171], [3.93, 9.827, -4.171], [5.896, 1.965, -2.731], [5.896, 5.896, -2.731], [5.896, 9.827, -2.731], [1.965, 1.965, -2.731], [1.965, 5.896, -2.731], [1.965, 9.827, -2.731], [5.896, 0.0, -1.39], [5.896, 3.931, -1.39], [5.896, 7.862, -1.39], [1.965, 11.792, -1.39], [1.965, 3.931, -1.39], [1.965, 7.862, -1.39], [0.0, 0.0, -0.048], [0.0, 3.931, -0.048], [0.0, 7.862, -0.048], [3.93, 11.792, -0.048], [3.93, 3.931, -0.048], [3.93, 7.862, -0.048], [0.0, 1.965, 1.39], [0.0, 5.896, 1.39], [0.0, 9.827, 1.39], [3.93, 1.965, 1.39], [3.93, 5.896, 1.39], [3.93, 9.827, 1.39], [5.896, 1.965, 2.83], [5.896, 5.896, 2.83], [5.896, 9.827, 2.83], [1.965, 1.965, 2.83], [1.965, 5.896, 2.83], [1.965, 9.827, 2.83], [5.896, 0.0, 4.172], [5.896, 3.931, 4.172], [5.896, 7.862, 4.172], [1.965, 11.792, 4.172], [1.965, 3.931, 4.172], [1.965, 7.862, 4.172], [0.0, 0.0, 5.513], [0.0, 3.931, 5.513], [0.0, 7.862, 5.513], [3.93, 11.792, 5.513], [3.93, 3.931, 5.513], [3.93, 7.862, 5.513], [-0.003, 1.956, 6.936], [-0.003, 5.902, 6.964], [-0.009, 9.828, 6.96], [3.935, 1.958, 6.931], [3.917, 5.9, 6.961], [3.946, 9.83, 6.956], [1.969, 1.967, 8.35], [5.894, 1.931, 8.365], [1.973, 9.812, 8.371], [5.884, 5.941, 8.395], [1.958, 5.896, 8.417], [5.898, 9.842, 8.425], [5.872, 3.908, 9.654], [1.982, 0.01, 9.685], [1.95, 3.883, 9.73], [1.971, 7.879, 9.752], [5.879, 7.897, 9.794], [5.906, 0.022, 9.799], [3.96, 3.893, 11.023], [7.784, 3.892, 11.017], [0.079, 11.719, 11.085], [3.885, 11.687, 11.086], [0.012, 7.892, 11.12], [3.904, 7.884, 11.167], [0.068, 5.839, 12.444], [3.974, 5.82, 12.475], [3.831, 1.936, 12.543], [7.795, 1.944, 12.577], [0.132, 9.844, 12.631], [3.8, 9.864, 12.671], [5.977, 5.834, 13.633], [5.888, 9.5, 13.654], [1.988, 5.292, 13.669], [1.887, 2.828, 13.796], [6.94, 11.702, 14.029], [1.963, 10.018, 14.199], [5.581, 1.893, 14.34], [4.374, 11.434, 14.571], [3.973, 5.942, 14.924], [2.107, 7.552, 14.932], [0.097, 6.11, 15.007], [6.032, 7.69, 15.165], [1.84, 2.492, 16.11], [0.288, 10.483, 16.018], [2.319, 11.759, 16.288], [4.212, 1.669, 16.427], [5.943, 5.677, 16.494], [4.027, 4.118, 16.56], [4.098, 10.086, 16.569], [0.084, 4.161, 16.528], [2.048, 5.78, 16.583], [6.063, 11.7, 16.384], [0.221, 8.093, 16.583], [4.009, 7.693, 16.649], [6.022, 1.518, 18.24], [6.0, 7.517, 18.358], [2.112, 1.489, 18.289], [2.096, 7.544, 18.412], [4.04, 11.673, 18.39], [4.066, 5.817, 18.392], [0.125, 11.804, 18.116], [0.095, 5.963, 18.272], [6.09, 3.954, 18.291], [6.017, 9.949, 18.274], [2.133, 3.992, 18.335], [1.916, 9.937, 18.051], [4.106, 4.159, 20.183], [4.075, 10.027, 20.272], [0.183, 4.119, 19.98], [0.071, 10.022, 19.939], [6.001, 11.693, 20.13], [6.073, 5.656, 20.222], [2.077, 11.51, 20.138], [2.136, 5.679, 20.254], [4.072, 1.746, 20.071], [4.184, 7.513, 20.283], [0.13, 1.704, 20.08], [0.262, 7.57, 20.285], [6.016, 1.678, 21.852], [6.257, 7.399, 21.906], [2.118, 1.642, 21.798], [2.066, 7.378, 21.99], [4.074, 11.901, 22.085], [4.023, 5.569, 22.192], [0.148, 11.713, 21.813], [0.163, 5.45, 21.996], [6.046, 3.932, 22.684], [6.037, 9.897, 21.963], [2.06, 3.86, 22.743], [2.273, 9.856, 22.149]]}, "structure_relaxed_in_r2scan": {"lattice_angstrom": [[7.861, 0.0, 0.0], [0.0, 11.792, 0.0], [0.158, -0.995, 39.962]], "species": ["Cu", "Cu", "As", "Cu", "Cu", "Cu", "Cu", "As", "As", "Cu", "As", "Cu", "Cu", "Cu", "Cu", "Cu", "As", "As", "Cu", "Cu", "As", "As", "P", "P", "P", "P", "P", "P", "Ga", "Ga", "Ga", "Ga", "Ga", "Ga", "As", "As", "As", "As", "As", "As", "Ga", "Ga", "Ga", "Ga", "Ga", "Ga", "P", "P", "P", "P", "P", "P", "Ga", "Ga", "Ga", "Ga", "Ga", "Ga", "As", "As", "As", "As", "As", "As", "Ga", "Ga", "Ga", "Ga", "Ga", "Ga", "P", "P", "P", "P", "P", "P", "Ga", "Ga", "Ga", "Ga", "Ga", "Ga", "As", "As", "As", "As", "As", "As", "Ga", "Ga", "Ga", "Ga", "Ga", "Ga", "P", "P", "P", "P", "P", "P", "Ga", "Ga", "Ga", "Ga", "Ga", "Ga", "As", "As", "As", "As", "As", "As", "Ga", "Ga", "Ga", "Ga", "Ga", "Ga", "P", "P", "P", "P", "P", "P", "Ga", "Ga", "Ga", "Ga", "Ga", "Ga", "As", "As", "As", "As", "As", "As", "Cu", "Cu", "Cu", "As", "Cu", "Cu", "As", "Cu", "Cu", "As", "Cu", "As", "Cu", "As", "Cu", "Cu", "Cu", "As", "As", "As", "Cu", "Cu", "Cu", "Cu", "As", "As", "As", "As", "Cu", "Cu", "Cu", "Cu", "Cu", "Cu", "Cu", "Cu", "As", "As", "As", "As", "Cu", "Cu", "Cu", "Cu", "Cu", "Cu", "Cu", "Cu", "As", "As", "As", "As", "Cu", "Cu", "Cu", "Cu", "Cu", "Cu", "Cu", "Cu"], "cartesian_positions_angstrom": [[7.855, 3.033, -16.721], [4.022, 9.264, -17.254], [0.014, 11.171, -16.263], [1.924, 1.089, -16.295], [5.937, 1.061, -16.309], [6.384, 7.049, -16.048], [1.43, 7.012, -15.978], [3.918, 4.876, -15.704], [3.944, 11.286, -15.923], [0.003, 9.012, -15.263], [-0.052, 5.147, -15.622], [3.942, 2.263, -15.257], [-0.002, 1.345, -14.762], [3.922, 7.23, -15.294], [6.088, 10.961, -14.571], [1.824, 10.958, -14.577], [2.198, 8.636, -14.368], [5.654, 8.641, -14.401], [5.677, 5.728, -13.985], [2.217, 5.722, -13.957], [2.024, 2.072, -13.795], [5.847, 2.081, -13.789], [5.885, 0.12, -12.531], [1.983, 0.114, -12.533], [5.888, 4.034, -12.526], [1.972, 4.02, -12.526], [1.964, 7.473, -12.438], [5.879, 7.484, -12.459], [0.003, 0.101, -11.215], [3.931, 3.917, -11.169], [3.927, 7.777, -11.154], [-0.012, 7.829, -11.189], [3.932, 0.01, -11.198], [-0.0, 3.97, -11.188], [-0.001, 9.859, -9.819], [3.93, 9.806, -9.788], [3.933, 1.954, -9.725], [3.929, 5.854, -9.676], [-0.004, 5.902, -9.696], [0.001, 2.011, -9.721], [5.901, 9.829, -8.339], [1.958, 9.828, -8.34], [1.968, 1.972, -8.293], [5.896, 1.97, -8.292], [1.96, 5.89, -8.263], [5.897, 5.887, -8.261], [5.898, -0.008, -6.963], [5.896, 3.923, -6.933], [5.898, 7.875, -6.958], [1.963, 11.785, -6.964], [1.965, 3.925, -6.935], [1.963, 7.875, -6.958], [0.0, 0.0, -5.61], [0.0, 3.931, -5.61], [0.0, 7.862, -5.61], [3.93, 11.792, -5.61], [3.93, 3.931, -5.61], [3.93, 7.862, -5.61], [0.0, 1.965, -4.171], [0.0, 5.896, -4.171], [0.0, 9.827, -4.171], [3.93, 1.965, -4.171], [3.93, 5.896, -4.171], [3.93, 9.827, -4.171], [5.896, 1.965, -2.731], [5.896, 5.896, -2.731], [5.896, 9.827, -2.731], [1.965, 1.965, -2.731], [1.965, 5.896, -2.731], [1.965, 9.827, -2.731], [5.896, 0.0, -1.39], [5.896, 3.931, -1.39], [5.896, 7.862, -1.39], [1.965, 11.792, -1.39], [1.965, 3.931, -1.39], [1.965, 7.862, -1.39], [0.0, 0.0, -0.048], [0.0, 3.931, -0.048], [0.0, 7.862, -0.048], [3.93, 11.792, -0.048], [3.93, 3.931, -0.048], [3.93, 7.862, -0.048], [0.0, 1.965, 1.39], [0.0, 5.896, 1.39], [0.0, 9.827, 1.39], [3.93, 1.965, 1.39], [3.93, 5.896, 1.39], [3.93, 9.827, 1.39], [5.896, 1.965, 2.83], [5.896, 5.896, 2.83], [5.896, 9.827, 2.83], [1.965, 1.965, 2.83], [1.965, 5.896, 2.83], [1.965, 9.827, 2.83], [5.896, 0.0, 4.172], [5.896, 3.931, 4.172], [5.896, 7.862, 4.172], [1.965, 11.792, 4.172], [1.965, 3.931, 4.172], [1.965, 7.862, 4.172], [0.0, 0.0, 5.513], [0.0, 3.931, 5.513], [0.0, 7.862, 5.513], [3.93, 11.792, 5.513], [3.93, 3.931, 5.513], [3.93, 7.862, 5.513], [-0.003, 1.959, 6.941], [-0.003, 5.902, 6.969], [-0.01, 9.826, 6.962], [3.937, 1.959, 6.934], [3.919, 5.899, 6.963], [3.952, 9.826, 6.955], [1.971, 1.96, 8.354], [5.893, 1.928, 8.374], [1.977, 9.801, 8.37], [5.883, 5.944, 8.406], [1.96, 5.888, 8.425], [5.898, 9.836, 8.438], [5.872, 3.914, 9.657], [1.996, -0.006, 9.67], [1.951, 3.876, 9.739], [1.97, 7.868, 9.756], [5.88, 7.892, 9.812], [5.912, 0.019, 9.802], [3.96, 3.887, 11.034], [7.784, 3.875, 11.024], [0.099, 11.709, 11.073], [3.886, 11.695, 11.09], [0.023, 7.88, 11.13], [3.892, 7.89, 11.179], [0.04, 5.822, 12.444], [3.981, 5.822, 12.479], [3.853, 1.936, 12.557], [7.822, 1.918, 12.555], [0.133, 9.84, 12.626], [3.783, 9.877, 12.672], [5.963, 5.89, 13.636], [5.882, 9.513, 13.625], [1.976, 5.288, 13.655], [1.886, 2.818, 13.781], [6.912, 11.717, 13.977], [1.95, 10.064, 14.185], [5.553, 1.854, 14.405], [4.359, 11.386, 14.601], [3.955, 5.893, 14.919], [2.103, 7.553, 14.856], [0.096, 6.117, 14.976], [6.042, 7.728, 15.181], [1.737, 2.377, 16.082], [0.331, 10.464, 16.024], [2.351, 11.729, 16.278], [4.17, 1.642, 16.434], [5.936, 5.649, 16.446], [4.015, 4.095, 16.585], [4.101, 10.061, 16.653], [0.099, 4.158, 16.532], [2.041, 5.827, 16.565], [6.087, 11.68, 16.361], [0.24, 8.085, 16.598], [3.967, 7.674, 16.623], [6.018, 1.525, 18.193], [6.027, 7.529, 18.283], [2.115, 1.498, 18.261], [2.084, 7.562, 18.449], [4.04, 11.719, 18.41], [4.072, 5.816, 18.368], [0.12, 11.828, 18.111], [0.113, 5.952, 18.279], [6.093, 3.963, 18.291], [5.966, 9.968, 18.384], [2.111, 4.009, 18.293], [1.925, 9.974, 18.096], [4.149, 4.152, 20.175], [4.082, 10.036, 20.252], [0.202, 4.089, 19.976], [0.105, 10.039, 19.938], [5.999, 11.758, 20.153], [6.1, 5.694, 20.21], [2.103, 11.58, 20.174], [2.154, 5.651, 20.303], [4.049, 1.755, 20.114], [4.154, 7.528, 20.254], [0.138, 1.698, 20.142], [0.277, 7.577, 20.34], [5.997, 1.718, 21.875], [6.24, 7.387, 21.921], [2.146, 1.695, 21.834], [2.068, 7.347, 22.049], [4.082, 11.877, 22.117], [4.062, 5.654, 22.137], [0.156, 11.687, 21.826], [0.168, 5.443, 21.979], [5.992, 3.995, 22.661], [6.034, 9.882, 21.9], [2.113, 3.93, 22.748], [2.249, 9.836, 22.087]]}}, {"contact_face": "(001)", "contact_strains_percent": [4.0, 4.0], "area_angstrom2": 77.2, "formula": "As54Cu48Ga45P23", "electron_barrier_eV": 1.12, "hole_barrier_eV": 0.69, "interface_energy_J_per_m2": 0.62, "rough_electron_barriers_at_the_semiconductors_upper_and_lower_faces_from_the_field_in_its_middle_eV": [1.0, 1.25], "k_mesh": [4, 4, 1], "largest_force_eV_per_angstrom": 0.06, "relaxation_settled": true, "thickest_mixed_layer_angstrom": 0.8, "contact_atoms": 76, "contact_atoms_over_3.6_angstrom_from_the_semiconductors": 54, "structure_from_the_learned_potential": {"lattice_angstrom": [[-7.861, 3.931, 0.0], [-3.93, -7.861, 0.0], [2.412, -4.882, 41.488]], "species": ["As", "As", "Cu", "As", "As", "Cu", "Cu", "As", "Cu", "Cu", "As", "Cu", "Cu", "Cu", "As", "Cu", "As", "As", "As", "P", "P", "P", "Ga", "Ga", "Ga", "Ga", "Ga", "As", "As", "As", "As", "As", "Ga", "Ga", "Ga", "Ga", "Ga", "P", "P", "P", "P", "P", "Ga", "Ga", "Ga", "Ga", "Ga", "As", "As", "As", "As", "As", "Ga", "Ga", "Ga", "Ga", "Ga", "P", "P", "P", "P", "P", "Ga", "Ga", "Ga", "Ga", "Ga", "As", "As", "As", "As", "As", "Ga", "Ga", "Ga", "Ga", "Ga", "P", "P", "P", "P", "P", "Ga", "Ga", "Ga", "Ga", "Ga", "As", "As", "As", "As", "As", "Ga", "Ga", "Ga", "Ga", "Ga", "P", "P", "P", "P", "P", "Ga", "Ga", "Ga", "Ga", "Ga", "As", "As", "As", "As", "As", "As", "As", "As", "Cu", "Cu", "As", "Cu", "Cu", "Cu", "As", "As", "Cu", "Cu", "As", "As", "Cu", "Cu", "As", "Cu", "Cu", "Cu", "Cu", "Cu", "Cu", "Cu", "Cu", "Cu", "Cu", "As", "As", "As", "As", "As", "Cu", "Cu", "Cu", "Cu", "Cu", "Cu", "Cu", "Cu", "Cu", "Cu", "As", "As", "As", "As", "As", "Cu", "Cu", "Cu", "Cu", "Cu", "Cu", "Cu", "Cu", "Cu", "Cu"], "cartesian_positions_angstrom": [[-10.288, -2.517, -16.195], [-4.807, -3.48, -16.451], [-4.9, -6.307, -16.144], [-1.405, -0.887, -16.193], [-7.108, -0.787, -15.962], [-7.422, 1.593, -15.683], [-7.25, -3.304, -15.88], [-7.367, -5.738, -15.572], [-5.11, 0.419, -15.132], [-9.288, -0.233, -15.138], [-3.671, -1.628, -15.135], [-9.422, -4.527, -15.103], [-6.088, -1.832, -13.992], [-9.953, -2.218, -13.846], [-5.51, -5.925, -13.806], [-1.567, -1.903, -13.834], [-6.71, 1.94, -13.453], [-9.777, -0.106, -12.725], [-5.936, -3.796, -12.634], [-5.861, -0.07, -12.543], [-9.888, -3.933, -12.469], [-1.934, -0.013, -12.547], [-3.893, -3.9, -11.25], [-3.898, 0.061, -11.204], [-7.853, -0.087, -11.196], [-7.905, -4.006, -11.152], [-3.985, -7.816, -11.093], [-3.91, -1.946, -9.792], [-7.876, 1.925, -9.763], [-7.867, -2.018, -9.734], [-3.927, -5.829, -9.729], [-3.928, 1.946, -9.692], [-1.961, -1.966, -8.314], [-5.876, -1.976, -8.328], [-5.878, -5.882, -8.281], [-5.929, 1.951, -8.3], [-9.828, -1.961, -8.29], [-9.831, -3.936, -6.96], [-1.967, -3.926, -6.952], [-5.891, -3.919, -6.949], [-5.898, -0.018, -6.961], [-1.961, -0.001, -6.958], [-7.861, -3.931, -5.61], [-7.861, 0.0, -5.61], [-3.93, -3.931, -5.61], [-3.93, 0.0, -5.61], [0.0, 0.0, -5.61], [-7.861, -1.965, -4.171], [-7.861, 1.965, -4.171], [-3.93, -1.965, -4.171], [-3.93, 1.965, -4.171], [-3.93, -5.896, -4.171], [-9.826, -1.965, -2.731], [-1.965, -1.965, -2.731], [-5.896, -1.965, -2.731], [-5.896, 1.965, -2.731], [-5.896, -5.896, -2.731], [-9.826, -3.931, -1.39], [-1.965, -3.931, -1.39], [-5.896, -3.931, -1.39], [-5.896, 0.0, -1.39], [-1.965, 0.0, -1.39], [-7.861, -3.931, -0.048], [-7.861, 0.0, -0.048], [-3.93, -3.931, -0.048], [-3.93, 0.0, -0.048], [0.0, 0.0, -0.048], [-7.861, -1.965, 1.39], [-7.861, 1.965, 1.39], [-3.93, -1.965, 1.39], [-3.93, 1.965, 1.39], [-3.93, -5.896, 1.39], [-9.826, -1.965, 2.83], [-1.965, -1.965, 2.83], [-5.896, -1.965, 2.83], [-5.896, 1.965, 2.83], [-5.896, -5.896, 2.83], [-9.826, -3.931, 4.172], [-1.965, -3.931, 4.172], [-5.896, -3.931, 4.172], [-5.896, 0.0, 4.172], [-1.965, 0.0, 4.172], [-7.861, -3.931, 5.513], [-7.861, 0.0, 5.513], [-3.93, -3.931, 5.513], [-3.93, 0.0, 5.513], [0.0, 0.0, 5.513], [-7.861, -1.965, 6.949], [-7.859, 1.964, 6.958], [-3.923, -1.965, 6.957], [-3.942, 1.96, 6.954], [-3.931, -5.893, 6.956], [-5.896, -1.962, 8.372], [-5.907, -5.907, 8.374], [-9.821, -1.96, 8.385], [-1.958, -1.963, 8.396], [-5.901, 1.966, 8.401], [-5.942, -3.933, 9.707], [-9.843, -3.92, 9.744], [-9.802, 0.001, 9.747], [-5.899, -0.015, 9.752], [-1.929, 0.001, 9.756], [-3.97, -4.053, 10.978], [-3.904, 0.056, 11.049], [-7.886, -3.898, 11.083], [-7.845, 0.035, 11.136], [-7.846, 3.928, 11.141], [-3.972, -2.053, 12.354], [-4.086, 1.996, 12.515], [-3.79, -5.868, 12.58], [-7.986, -1.942, 12.616], [-7.671, 1.982, 12.64], [-5.9, -5.769, 13.802], [-1.95, -2.353, 13.82], [-5.897, -1.915, 13.95], [-9.866, -1.223, 14.036], [-5.83, 2.054, 14.234], [-2.591, -0.114, 14.832], [-8.631, -3.239, 14.786], [-6.132, -3.887, 15.326], [-4.962, -0.181, 15.404], [-8.147, -5.211, 16.052], [-6.972, 0.869, 16.29], [-1.845, -3.266, 16.089], [-10.435, -4.322, 16.352], [-9.754, -1.756, 16.424], [-4.284, -2.58, 16.59], [-7.207, -1.953, 16.489], [-4.493, -5.223, 16.716], [-1.058, 0.183, 16.692], [-5.948, -3.614, 18.062], [-5.262, 2.0, 18.123], [-8.336, -0.378, 18.052], [-3.099, -6.446, 18.437], [-2.66, -1.18, 18.173], [-8.602, -3.315, 18.175], [-7.902, 2.289, 18.088], [-3.111, -3.862, 18.4], [-6.447, -6.303, 18.06], [-5.59, -0.693, 17.879], [-7.033, -2.005, 19.587], [-10.226, -4.364, 19.782], [-1.479, -2.711, 19.744], [-4.813, -5.193, 19.646], [-4.085, 0.378, 19.525], [-7.388, -4.82, 19.794], [-6.717, 0.744, 19.724], [-9.414, -1.329, 20.079], [-0.936, 0.091, 19.701], [-4.49, -2.135, 19.713], [-7.471, -1.675, 21.98], [-10.043, -4.123, 22.19], [-1.851, -2.829, 22.144], [-4.927, -5.002, 22.038], [-3.82, 0.607, 21.877], [-7.545, -4.622, 22.177], [-6.816, 0.762, 22.112], [-10.009, -1.502, 22.363], [-1.427, -0.025, 22.04], [-4.277, -2.452, 22.133], [-6.081, -3.3, 23.52], [-5.135, 1.882, 23.587], [-8.457, -0.224, 23.905], [-3.849, -6.805, 23.559], [-2.872, -1.094, 23.739], [-8.621, -2.907, 23.905], [-8.031, 2.333, 23.484], [-3.459, -4.047, 23.888], [-6.4, -6.189, 23.758], [-5.424, -0.74, 23.39]]}, "structure_relaxed_in_r2scan": {"lattice_angstrom": [[-7.861, 3.931, 0.0], [-3.93, -7.861, 0.0], [2.429, -4.871, 41.49]], "species": ["As", "As", "Cu", "As", "As", "Cu", "Cu", "As", "Cu", "Cu", "As", "Cu", "Cu", "Cu", "As", "Cu", "As", "As", "As", "P", "P", "P", "Ga", "Ga", "Ga", "Ga", "Ga", "As", "As", "As", "As", "As", "Ga", "Ga", "Ga", "Ga", "Ga", "P", "P", "P", "P", "P", "Ga", "Ga", "Ga", "Ga", "Ga", "As", "As", "As", "As", "As", "Ga", "Ga", "Ga", "Ga", "Ga", "P", "P", "P", "P", "P", "Ga", "Ga", "Ga", "Ga", "Ga", "As", "As", "As", "As", "As", "Ga", "Ga", "Ga", "Ga", "Ga", "P", "P", "P", "P", "P", "Ga", "Ga", "Ga", "Ga", "Ga", "As", "As", "As", "As", "As", "Ga", "Ga", "Ga", "Ga", "Ga", "P", "P", "P", "P", "P", "Ga", "Ga", "Ga", "Ga", "Ga", "As", "As", "As", "As", "As", "As", "As", "As", "Cu", "Cu", "As", "Cu", "Cu", "Cu", "As", "As", "Cu", "Cu", "As", "As", "Cu", "Cu", "As", "Cu", "Cu", "Cu", "Cu", "Cu", "Cu", "Cu", "Cu", "Cu", "Cu", "As", "As", "As", "As", "As", "Cu", "Cu", "Cu", "Cu", "Cu", "Cu", "Cu", "Cu", "Cu", "Cu", "As", "As", "As", "As", "As", "Cu", "Cu", "Cu", "Cu", "Cu", "Cu", "Cu", "Cu", "Cu", "Cu"], "cartesian_positions_angstrom": [[-10.308, -2.497, -16.169], [-4.78, -3.485, -16.448], [-4.94, -6.381, -16.201], [-1.384, -0.924, -16.197], [-7.088, -0.807, -15.932], [-7.393, 1.581, -15.695], [-7.226, -3.313, -15.86], [-7.358, -5.744, -15.524], [-5.09, 0.428, -15.155], [-9.274, -0.296, -15.114], [-3.634, -1.625, -15.132], [-9.392, -4.483, -15.074], [-6.095, -1.804, -13.939], [-10.024, -2.238, -13.8], [-5.458, -5.926, -13.807], [-1.512, -1.896, -13.821], [-6.719, 1.95, -13.465], [-9.792, -0.102, -12.719], [-5.942, -3.784, -12.636], [-5.884, -0.047, -12.517], [-9.894, -3.942, -12.433], [-1.933, -0.016, -12.534], [-3.91, -3.884, -11.255], [-3.898, 0.07, -11.21], [-7.875, -0.082, -11.188], [-7.891, -4.005, -11.159], [-3.99, -7.807, -11.08], [-3.922, -1.932, -9.788], [-7.881, 1.931, -9.756], [-7.873, -2.018, -9.73], [-3.926, -5.813, -9.719], [-3.926, 1.95, -9.689], [-1.973, -1.964, -8.31], [-5.882, -1.97, -8.322], [-5.88, -5.88, -8.276], [-5.924, 1.958, -8.298], [-9.83, -1.96, -8.282], [-9.832, -3.935, -6.952], [-1.967, -3.922, -6.949], [-5.892, -3.917, -6.946], [-5.899, -0.01, -6.958], [-1.962, -0.0, -6.953], [-7.861, -3.931, -5.61], [-7.861, 0.0, -5.61], [-3.93, -3.931, -5.61], [-3.93, 0.0, -5.61], [0.0, 0.0, -5.61], [-7.861, -1.965, -4.171], [-7.861, 1.965, -4.171], [-3.93, -1.965, -4.171], [-3.93, 1.965, -4.171], [-3.93, -5.896, -4.171], [-9.826, -1.965, -2.731], [-1.965, -1.965, -2.731], [-5.896, -1.965, -2.731], [-5.896, 1.965, -2.731], [-5.896, -5.896, -2.731], [-9.826, -3.931, -1.39], [-1.965, -3.931, -1.39], [-5.896, -3.931, -1.39], [-5.896, 0.0, -1.39], [-1.965, 0.0, -1.39], [-7.861, -3.931, -0.048], [-7.861, 0.0, -0.048], [-3.93, -3.931, -0.048], [-3.93, 0.0, -0.048], [0.0, 0.0, -0.048], [-7.861, -1.965, 1.39], [-7.861, 1.965, 1.39], [-3.93, -1.965, 1.39], [-3.93, 1.965, 1.39], [-3.93, -5.896, 1.39], [-9.826, -1.965, 2.83], [-1.965, -1.965, 2.83], [-5.896, -1.965, 2.83], [-5.896, 1.965, 2.83], [-5.896, -5.896, 2.83], [-9.826, -3.931, 4.172], [-1.965, -3.931, 4.172], [-5.896, -3.931, 4.172], [-5.896, 0.0, 4.172], [-1.965, 0.0, 4.172], [-7.861, -3.931, 5.513], [-7.861, 0.0, 5.513], [-3.93, -3.931, 5.513], [-3.93, 0.0, 5.513], [0.0, 0.0, 5.513], [-7.862, -1.966, 6.946], [-7.862, 1.966, 6.955], [-3.926, -1.962, 6.956], [-3.944, 1.96, 6.95], [-3.933, -5.892, 6.956], [-5.899, -1.958, 8.379], [-5.91, -5.906, 8.38], [-9.82, -1.96, 8.388], [-1.962, -1.962, 8.4], [-5.903, 1.967, 8.4], [-5.948, -3.93, 9.7], [-9.849, -3.921, 9.737], [-9.806, 0.001, 9.736], [-5.899, -0.006, 9.746], [-1.94, 0.006, 9.752], [-3.973, -4.044, 10.968], [-3.911, 0.067, 11.059], [-7.894, -3.896, 11.078], [-7.846, 0.054, 11.125], [-7.852, 3.928, 11.133], [-3.978, -2.051, 12.347], [-4.093, 2.007, 12.523], [-3.787, -5.868, 12.56], [-7.996, -1.931, 12.587], [-7.662, 1.993, 12.636], [-5.898, -5.765, 13.795], [-1.959, -2.358, 13.8], [-5.921, -1.952, 13.931], [-9.874, -1.232, 14.002], [-5.822, 2.058, 14.241], [-2.59, -0.119, 14.826], [-8.632, -3.212, 14.794], [-6.125, -3.913, 15.34], [-4.964, -0.255, 15.396], [-8.166, -5.146, 16.076], [-6.949, 0.807, 16.307], [-1.833, -3.212, 16.092], [-10.45, -4.267, 16.4], [-9.801, -1.702, 16.4], [-4.262, -2.564, 16.561], [-7.188, -1.9, 16.442], [-4.467, -5.252, 16.714], [-1.078, 0.165, 16.717], [-5.959, -3.619, 17.987], [-5.25, 2.001, 18.126], [-8.337, -0.386, 18.05], [-3.041, -6.414, 18.472], [-2.686, -1.179, 18.198], [-8.571, -3.301, 18.134], [-7.897, 2.257, 18.062], [-3.08, -3.856, 18.354], [-6.47, -6.291, 18.046], [-5.563, -0.717, 17.891], [-7.014, -2.031, 19.605], [-10.23, -4.35, 19.789], [-1.49, -2.702, 19.767], [-4.806, -5.159, 19.605], [-4.09, 0.385, 19.569], [-7.355, -4.799, 19.792], [-6.709, 0.722, 19.717], [-9.362, -1.27, 20.097], [-0.913, 0.103, 19.652], [-4.497, -2.179, 19.71], [-7.451, -1.685, 22.007], [-10.103, -4.187, 22.209], [-1.847, -2.844, 22.16], [-5.029, -5.123, 22.003], [-3.783, 0.633, 21.903], [-7.569, -4.622, 22.17], [-6.829, 0.761, 22.112], [-9.984, -1.559, 22.346], [-1.389, -0.024, 22.008], [-4.256, -2.458, 22.133], [-6.048, -3.333, 23.523], [-5.134, 1.861, 23.606], [-8.552, -0.252, 23.951], [-3.856, -6.821, 23.589], [-2.839, -1.031, 23.747], [-8.597, -2.93, 23.892], [-8.041, 2.312, 23.532], [-3.5, -4.129, 23.841], [-6.398, -6.157, 23.825], [-5.39, -0.739, 23.364]]}}], "notes_on_the_results": {"notes": ["along (001) this ordered alloy is a stack of pure planes, and the search tried only three of each face's four endings, so which parent compound's layer meets the contact, and a surplus of up to a plane, may come from that limit or from only a slight preference"]}, "run_times": ["structure search with the learned potential PET-MAD, 6 runs (128 to 196 atoms): 455 to 1,023 s each on 16 vCPUs (AMD EPYC, Intel Xeon).", "r²SCAN relaxation in our DFT code, 3 runs (128 to 170 atoms): 188 to 618 s each on 16 vCPUs (AMD EPYC, Intel Xeon).", "r²SCAN single point in our DFT code (139 atoms): 1,819 s on 16 vCPUs (Intel Xeon).", "r²SCAN single point in our DFT code (128 atoms): 247 s on 16 vCPUs (AMD EPYC).", "r²SCAN relaxation in our DFT code (196 atoms): 285 s on 60 vCPUs (AMD EPYC).", "r²SCAN single point in our DFT code, 2 runs (170 to 196 atoms): 224 to 253 s each on 60 vCPUs (AMD EPYC)."]}